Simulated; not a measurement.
{"formula": "Ir2PdZn9", "space_group": "P4/mmm", "property": "orbital make-up of the electronic states", "method": {"name": "r²SCAN, with Löwdin's projections of the states", "program": "our DFT code", "known_error": "In our tests on 61 crystals, our DFT code and VASP agreed within 0.05 eV on a centre and 1 point on a share nine times in ten, but another choice of orbitals often changes a share by 10 to 60% of itself, and typically moves a centre by 0.1 eV, or by 0.3 for an early metal's d and 0.7 for a metal's p."}, "notes": ["Our DFT code projects the states on free atoms' orbitals, made orthogonal by Löwdin's method, and our own script averages over energy, so counts and shares are approximate.", "A shell's centre is the mean energy of the middle 80% of its filled states, over all its element's atoms, and its marks are the means around their 10% and 90% points. Its count includes its share of the bonds, so a formally empty shell has one too.", "In our tests against measurement (in arXiv:1505.05245 and arXiv:2007.11150), r²SCAN put the d states of Zn and Cd 1.6 to 3.2 eV too high.", "Energies are from the Fermi level, and states are counted down to −12 eV, or −17 for Zn 3d. A shell may have gaps between its marks, so its centre is a mean and needn't be a level. Weight in a distant band can pull a mark far out, and the centre too.", "Densities of states are of both spins, and are converged to about 5%, except beside narrow peaks and in dips. Those at the Fermi level are averaged over about 0.1 eV, so beside a steep edge they take in its tail.", "These states are calculated without spin–orbit coupling, which would split Ir 5d."], "caution": "Some of these results are doubtful; see the notes after them.", "structure": {"cell": {"a": 3.79, "c": 11.437}, "sites": [["Ir", "2g", 0, 0, 0.3372], ["Pd", "1a", 0, 0, 0], ["Zn", "1c", 0.5, 0.5, 0], ["Zn", "2e", 0, 0.5, 0.5], ["Zn", "2h", 0.5, 0.5, 0.3323], ["Zn", "4i", 0, 0.5, 0.17]], "relaxed_in": "r²SCAN", "starting_structure": "a calculated one from the Alexandria database"}, "values": {"filled_shells": {"Ir 5d": {"electrons_per_atom": 8.6, "centre_eV": -2.72, "lower_mark_eV": -5.6, "upper_mark_eV": -1.0}, "Pd 4d": {"electrons_per_atom": 9.6, "centre_eV": -3.51, "lower_mark_eV": -5.5, "upper_mark_eV": -2.0}, "Zn 3d": {"electrons_per_atom": 10.0, "centre_eV": -7.77, "lower_mark_eV": -8.4, "upper_mark_eV": -7.1}}, "states_at_the_fermi_level_per_eV_per_atom": 0.34, "mean_states_per_eV_per_atom_in_ranges_from_the_fermi_level": {"−1.5 to 0 eV": 0.43, "−0.3 to 0 eV": 0.42, "0 to 0.3 eV": 0.28, "0 to 1.5 eV": 0.27}, "shares_at_the_fermi_level_percent": {"Ir 5d": 27, "Pd 4d": 5, "Zn 3d": 3, "the rest": 65}, "states_at_the_fermi_level_per_eV_per_atom_of_its_element": {"Ir 5d": 0.56, "Pd 4d": 0.21, "Zn 3d": 0.011}}, "ground_state": {"method": "r²SCAN", "program": "our DFT code", "energy_above_hull_meV_per_atom": 35, "magnetic_order": "none"}, "notes_on_the_results": {"notes": ["Within 1.5 eV of the Fermi level the density of states, per eV and atom and averaged over about 0.1 eV, is highest (0.62) at −1.30 eV. It stays above half of that from −1.48 to +0.03 eV. Within 1.5 eV of the Fermi level it is lowest (0.22) at the upper end of that range.", "The rest of the states lies in shells that aren't named, such as most elements' outer s, or in no orbital, as between the atoms. At the Fermi level it is so large that the named shells are a poor description. Most metals' empty p shells aren't projected on, so their neighbours' counts and shares take in part of that weight."]}, "run_times": {"this_property": ["Our DFT code, r²SCAN single point with density of states (12 atoms, 243 k-points, 1,734-point k-mesh for the density of states): 16 s on 16 vCPUs (AMD EPYC)."]}}